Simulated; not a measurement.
{"formula": "Hf6WSb2", "space_group": "P-62m", "property": "Mössbauer parameters", "of": {"nucleus": "121Sb"}, "method": {"name": "r²SCAN", "program": "dft", "known_error": "In our tests its isomer shifts missed 16 measured ones by 0.5 mm/s on average, and its quadrupole couplings missed 83 measured ones of various elements, three of them Sb's, by 10% in the median."}, "notes": ["The parameters are for atoms at rest. Velocities are for the γ ray of 37.13 keV. The coupling is eQVzz, for the ground level's tabulated quadrupole moment Q of −543 mb (Stone, IAEA, INDC(NDS)-0833, 2021).", "The isomer shift is against InSb, from the density at the nucleus by a straight line that is fitted to the measured shifts of 16 sites. In our tests that line put InSb itself at +0.47 mm/s, and not at zero. How well it ranks similar crystals hasn't been tested.", "Spin–orbit coupling is left out, which can move the gradients at and beside Hf, W and Sb. In our tests it moved some heavy elements' by next to nothing, and Bi's in Bi₂Se₃ by over half."], "values": {"sites": {"Sb": {"isomer_shift_mm_per_s": 2.34, "quadrupole_coupling_mm_per_s": 0.42, "Vzz_1e21_V_per_m2": -0.96, "asymmetry": 0, "Vzz_axis": "along c"}}}, "structure": {"cell": {"a": 7.779, "c": 3.684}, "sites": [["Hf", "3f", 0.3945, 0, 0], ["Hf", "3g", 0.7488, 0, 0.5], ["W", "1a", 0, 0, 0], ["Sb", "2d", "1/3", "2/3", 0.5]], "relaxed_in": "r²SCAN", "starting_structure": "a calculated one from the Open Quantum Materials Database"}, "ground_state": {"method": "r²SCAN", "program": "dft", "energy_above_hull_meV_per_atom": 83, "magnetic_order": "none"}, "notes_on_the_results": {"notes": ["By Löwdin's projections, Sb's valence shell holds 1.43 s and 3.73 p electrons, of which the p orbital along the axis of Vzz holds 1.23 electrons, and the two across it 1.25 each on average. These counts move charge from anions to cations, so they compare only between sites with like neighbours, and to about 0.03 electron. In our tests an imbalance of under 0.2 electron followed the gradient poorly. In a few test crystals an s electron was worth about −19 mm/s of shift, and a p electron +1."]}, "run_times": {"this_property": ["r²SCAN single point with electric field gradients (9 atoms, 2,662 k-points): 66 s on 16 vCPUs (Intel Xeon).", "r²SCAN single point with electric field gradients (9 atoms, 1,088 k-points): 2.3 min on 4 vCPUs (Intel Xeon).", "r²SCAN single point (9 atoms, 686 k-points): 2.3 min on 4 vCPUs (Intel Xeon).", "Together these used 36 vCPU-minutes."]}}